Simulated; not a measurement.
{"formula": "ScHfGe2", "space_group": "Amm2", "property": "surface energy and work function", "of": {"face": "(0 0 1)", "terminations": ["Sc, with Ge at 0.45 Å beneath it as cut", "Hf, with Ge at 0.42 Å beneath it as cut"]}, "method": {"name": "r²SCAN on a slab", "program": "dft", "known_error": "In our r²SCAN tests, work functions were 0.2 eV too low on average and up to 0.7 (37 faces of 16 crystals), and five elements' mean surface energies within 21% of measurement; compounds' are untested."}, "notes": ["The surface stress is rough: in our test on one face of a metal, it went from 0.8 to 1.9 N/m with the mesh and the thickness.", "The cut breaks 27.1 Sc–Hf (3.55 Å), 6.8 Hf–Ge (2.73 Å) and 6.8 Sc–Ge (2.70 Å) bonds per nm², for the two new faces together.", "The slab's two sides differ, so its energy and stress are their means, and any pair of numbers is in the order of the terminations.", "The slab is bare and stoichiometric. A learned potential (PET-OMat) chose its cut and starting positions, from which r²SCAN relaxed it, with its middle held. A reconstruction may have been missed, and no other thickness was tried.", "The values leave out spin–orbit coupling."], "values": {"mean_surface_energy_J_per_m2": 1.29, "work_function_eV": [2.75, 3.62], "mean_tensile_surface_stress_averaged_over_directions_N_per_m": 0.7, "outer_atoms_move_out_from_slab_middle_A": [{"Sc": -0.11}, {"Hf": -0.17}]}, "structure": {"cell": {"a": 3.825, "b": 3.858, "c": 10.044}, "sites": [["Sc", "2a", 0, 0, 0], ["Hf", "2b", 0.5, 0, 0.2731], ["Ge", "2a", 0, 0, 0.7308], ["Ge", "2b", 0.5, 0, 0.5452]], "relaxed_in": "r²SCAN", "starting_structure": "a calculated one from the Alexandria database", "slab": {"atoms": 12, "thickness_A": 15.1, "surface_cell": {"a": 3.83, "b": 3.86, "gamma": 90.0}}}, "ground_state": {"method": "r²SCAN", "program": "dft", "energy_above_hull_meV_per_atom": 6, "magnetic_order": "none"}, "notes_on_the_results": {"notes": ["Another cut of this face gives 1.19 J/m², as the mean of its two sides."]}, "run_times": {"this_property": ["The learned potential PET-OMat, first guess at the structure, which DFT may not use (4 atoms): 9 s on 4 vCPUs (AMD EPYC).", "The learned potential PET-OMat, screening and relaxations of candidate slabs, 3 runs (at most 112 atoms): from 34 s (1 face) to 2.0 min (13 faces) on 16 vCPUs (AMD EPYC), summing to 3.3 min.", "r²SCAN relaxation in a fixed cell, 4 runs (cell with vacuum): from 15 s (12 atoms, 100 k-points, 4 steps) to 2.5 min (24 atoms, 49 k-points, 5 steps) on 16 vCPUs, summing to 4.1 min.", "r²SCAN single point, 4 runs (cell with vacuum): from 14 s (12 atoms, 210 k-points) to 84 s (16 atoms, 196 k-points) on 16 vCPUs, summing to 3.0 min.", "r²SCAN single point, 3 runs (4 atoms): from 49 s (3,332 k-points) to 99 s (2,750 k-points) on 4 vCPUs (Intel Xeon), summing to 3.7 min.", "Together these used 3.0 vCPU-hours.", "These runs were for 4 cuts of its faces together."]}}